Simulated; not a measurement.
{"series": "Films of CaPd5 (space group P6/mmm) with diffuse faces", "what_changes": "the face and the current's direction", "about": "These values are gathered from the members' own records, and the series may have further members that aren't given here. A pair of members is compared in the methods that have both. The methods disagree on it if two put it in opposite orders, each by more than any stated margin, and it's otherwise too close to tell if one is within that margin. Signs are counted likewise. A percentage is null where the mean size is within the margin. Agreement between methods doesn't show that they're right.", "quantities": [{"quantity": "the resistivity at 10 nm and 295 K, in µΩ cm", "methods_and_checks": ["Plane-wave PAW DFT, on perfect crystals, each at its functional's own 0 K lattice. Each film or square line is a flawless single crystal at 295 K, with the bulk's bands, and with walls that are assumed to scatter every electron diffusely. Grain boundaries, liners, surface states and confinement are left out, so the narrowest widths only show that model's limit. It's solved in the relaxation-time approximation, in which each state takes the transport time of the nearest patch of the Fermi surface in the bulk's full Boltzmann solution for scattering by phonons. A mean is over 192 evenly spread orientations, as for long grains in series. This model passed its lab check on elemental metals' films. With diffuse faces the main method differed from 16 measured rises in resistivity of thin single-crystal films, of 6 elemental metals and nearly all from one laboratory, by 39% on average (12 too low), where our limit for passing is 50%, and gave about half of the one magnet's. It differed from 12 less certain values by a factor of 1.5 on average. An earlier study of this model missed a stricter limit on more films. Lines are unchecked. No compound has a firm check. The indices count a conventional cell whose a, b and c are 5.30, 5.30 and 4.42 Å."], "members": [{"member": "(0001), with the current along [11-20]", "r²SCAN": 24.7, "PBEsol": 22.2, "RPBE": 26.5, "r²SCAN with spin–orbit coupling": 27.0}, {"member": "(0001), with the current at right angles to [11-20]", "r²SCAN": 24.7, "PBEsol": 22.2, "RPBE": 26.5, "r²SCAN with spin–orbit coupling": 27.0}, {"member": "(10-10), with the current along [0001]", "r²SCAN": 18.7, "PBEsol": 16.1, "RPBE": 20.0, "r²SCAN with spin–orbit coupling": 19.5}, {"member": "(10-10), with the current at right angles to [0001]", "r²SCAN": 28.8, "PBEsol": 25.5, "RPBE": 30.6, "r²SCAN with spin–orbit coupling": 30.9}, {"member": "(11-20), with the current along [0001]", "r²SCAN": 18.7, "PBEsol": 16.2, "RPBE": 20.0, "r²SCAN with spin–orbit coupling": 19.5}, {"member": "(11-20), with the current at right angles to [0001]", "r²SCAN": 28.3, "PBEsol": 25.5, "RPBE": 30.1, "r²SCAN with spin–orbit coupling": 30.4}, {"member": "(10-11), with the current along [-12-10]", "r²SCAN": 28.1, "PBEsol": 25.0, "RPBE": 29.9, "r²SCAN with spin–orbit coupling": 30.3}, {"member": "(10-11), with the current at right angles to [-12-10]", "r²SCAN": 26.2, "PBEsol": 23.4, "RPBE": 27.9, "r²SCAN with spin–orbit coupling": 27.7}], "agreement": {"margin": 0.3, "all methods": {"on_each_member's_sign": {"agree": 8, "disagree": 0}, "on_each_pair's_order": {"agree": 24, "disagree": 0, "too_close_to_tell": 4}}, "PBEsol against r²SCAN": {"on_each_member's_sign": {"agree": 8, "disagree": 0}, "on_each_pair's_order": {"agree": 24, "disagree": 0, "too_close_to_tell": 4}, "mean_difference": -2.76, "mean_absolute_difference_as_percent_of_the_mean_size": 11.2, "mean_absolute_difference_in_changes_between_members_as_percent_of_their_mean_size": 7.4}, "RPBE against r²SCAN": {"on_each_member's_sign": {"agree": 8, "disagree": 0}, "on_each_pair's_order": {"agree": 25, "disagree": 0, "too_close_to_tell": 3}, "mean_difference": 1.66, "mean_absolute_difference_as_percent_of_the_mean_size": 6.7, "mean_absolute_difference_in_changes_between_members_as_percent_of_their_mean_size": 4.8}, "r²SCAN with spin–orbit coupling against r²SCAN": {"on_each_member's_sign": {"agree": 8, "disagree": 0}, "on_each_pair's_order": {"agree": 25, "disagree": 0, "too_close_to_tell": 3}, "mean_difference": 1.76, "mean_absolute_difference_as_percent_of_the_mean_size": 7.1, "mean_absolute_difference_in_changes_between_members_as_percent_of_their_mean_size": 15.4}}}]}